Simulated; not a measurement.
{"formula": "Ni2MnSn", "space_group": "Fm-3m", "property": "relaxed structure and ground state", "method": {"name": "r²SCAN+D3", "program": "dft", "in_general": "The crystal is relaxed with density functional theory in a plane-wave PAW code, using r²SCAN+D3, with spin. That is r²SCAN, a meta-GGA functional, with the D3(BJ) correction for dispersion forces. DFT starts from a learned potential's guess (PET-MAD or PET-OMat) where that lies near the starting structure, and from the starting structure too where the guess goes far. A few collinear magnetic orders are tried wherever a moment survives, and the relaxation keeps the starting symmetry unless such an order lowers it. All this is at 0 K, for perfectly ordered crystals, without zero-point energy, spin–orbit coupling or a Hubbard U. D3 adds an attraction between pairs of atoms, whose strength goes by their elements and their numbers of neighbours. It is used with Becke–Johnson damping and without its three-body term. D4 has one, but its pair terms differ too, since they depend on charges and have other fitted numbers. In the binding between layers, chains or molecules, that difference outweighed the triples in about half of 38 crystals that we compared. For some elements the pairs' strength can change abruptly with the number of neighbours, which put steps of up to 75 meV per atom in the energies of their measured crystals as we scaled the cells. Such steps turned up with Cr, Mn, Fe, Co, Ni, Ge, Mo, Tc, Ru, Pd, In, Sn, W, Re, Tl and Pb, though seldom with some of them.", "caveats": ["Grey tin, the reference for Sn, really lies about 0.02 eV per atom below white tin, the metal (Mehl et al., arXiv:2010.07168), and r²SCAN makes that 0.13. So a metal's formation energy can be about 0.1 eV too high for each Sn atom, as our fit to measured intermetallics also finds, with a wide scatter. That changes its energy above competing phases only as far as elemental Sn is one of those competing phases.", "In our tests, without D3, r²SCAN made most magnetic metals' net moments too large, a few by over half. A weak moment can be several times too large, and even a large one may not be real."]}, "notes": ["Grey tin, the reference for Sn, really lies about 0.02 eV per atom below white tin, the metal (Mehl et al., arXiv:2010.07168), and r²SCAN makes that 0.13. So a metal's formation energy can be about 0.1 eV too high for each Sn atom, as our fit to measured intermetallics also finds, with a wide scatter. That changes its energy above competing phases only as far as elemental Sn is one of those competing phases.", "In our tests, without D3, r²SCAN made most magnetic metals' net moments too large, a few by over half. A weak moment can be several times too large, and even a large one may not be real.", "The dispersion term of r²SCAN+D3 can change abruptly with an atom's number of neighbours. As we scaled measured crystals' cells, this put steps of up to 75 meV per atom in the energies of some with Mn, and of up to 15 meV per atom in the energies of some with Ni, and of up to 6 meV per atom in the energies of some with Sn. We didn't check this crystal or its elements' references for such a step. One could make its cell and energy wrong."], "structure": {"cell": {"a": 5.99}, "sites": [["Ni", "8c", 0.25, 0.25, 0.25], ["Mn", "4a", 0, 0, 0], ["Sn", "4b", 0.5, 0.5, 0.5]], "relaxed_in": "r²SCAN+D3", "starting_structure": "a measured one from the Crystallography Open Database", "before_relaxation": {"space_group": "Fm-3m", "cell": {"a": 6.06}, "sites": [["Ni", "8c", 0.25, 0.25, 0.25], ["Mn", "4a", 0, 0, 0], ["Sn", "4b", 0.5, 0.5, 0.5]]}}, "values": {"volume_Å3_per_atom": 13.43, "density_g_per_cm3": 8.99, "formation_energy_eV_per_atom": -0.267, "band_gap_eV": 0.0, "magnetic_order": "ferromagnetic", "net_spin_moment_μB_per_formula_unit": 4.4, "largest_atomic_spin_moment_μB": 3.82}, "measured": ["Measured at an unlisted temperature: a = 6.060 Å (Physica Status Solidi, Sectio A: Applied Research 76, K117, 1983; COD 1537755). The relaxed volume is 3.4% smaller."], "notes_on_the_results": {"notes": ["Relaxed Ni₂MnSn: space group Fm-3m, 4 atoms in the primitive cell, 13.43 Å³ per atom, 8.99 g/cm³", "Neighbours: Ni has 4 Sn at 2.59 Å, 4 Mn at 2.59 Å and 6 Ni at 3.00 Å. Mn has 8 Ni at 2.59 Å and 6 Sn at 3.00 Å. Sn has 8 Ni at 2.59 Å and 6 Mn at 3.00 Å.", "Formation energy: −0.267 eV per atom, from ferromagnetic fcc Ni (space group Fm-3m), antiferromagnetic δ-Mn (space group Im-3m, not its usual form) and grey Sn (space group Fd-3m).", "Magnetism: ferromagnetic, with a net moment of 4.40 μB per formula unit (μ₀M = 0.954 T). The moments within atomic spheres, whose radii are about 0.4 of each atom's shortest bond and so grow with it, are Ni 0.29, Mn 3.82 μB.", "This is the lowest state found from five collinear starts. On the structure relaxed from parallel spins, rougher runs with fewer k-points give the states these energies in meV per Mn, by the share of Mn–Mn pairs that are opposed: parallel, 0; 1/4 at 4.24 Å and half at 5.99 Å, +49; half at 4.24 Å and all at 5.99 Å, +83; 2/3 at 4.24 Å and 1/3 at 5.99 Å, +90. With each relaxed and with the full k-points, the best other state of short period lies 85 meV per Mn higher. An order that turns over less often, as with two layers up and two down, or unevenly, as with one spin in four, lies closer to parallel spins, at +49 meV per Mn in the rougher runs, but isn't counted as the best other state. The list leaves out further states, from +108 up.", "Band gap (r²SCAN+D3): none, so it is a metal. The density of states at the Fermi level, averaged over about 0.1 eV, is 0.49 per eV per atom. Its spin polarisation is 22%, in favour of the minority spin."]}, "run_times": {"this_calculation": ["r²SCAN+D3 single point, 8 runs (spin-polarised): from 3 s (4 atoms, 6×6×6 k-mesh) to 17 s (16 atoms, 216 k-points, light settings) on 4 vCPUs (AMD EPYC), summing to 59 s.", "r²SCAN+D3 single point (16 atoms, 256 k-points, spin-polarised, light settings): 14 s on 16 vCPUs (AMD EPYC).", "r²SCAN+D3 relaxation (4 atoms, 9×9×9 k-mesh, spin-polarised, 4 steps): 4 s on 4 vCPUs (AMD EPYC).", "r²SCAN+D3 relaxation, 2 runs (spin-polarised): 9 s (4 atoms, 16×16×16 k-mesh, 4 steps) and 10 s (8 atoms, 392 k-points, 5 steps) on 16 vCPUs.", "r²SCAN+D3 single point with band energies (4 atoms, 16×16×16 k-mesh, bands at 145 k-points, spin-polarised): 9 s on 4 vCPUs (AMD EPYC).", "s-dftd3, D3 dispersion energies at several volumes (4 atoms): 1 s on 4 vCPUs (AMD EPYC).", "Together these used 14 vCPU-minutes."]}}